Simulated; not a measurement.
{"series": "recombinative desorption, as the face changes (reaction: I* + H* → HI(g); crystal: Ge; cover of the other sites: H; site's atoms: Ge and Sn)", "what_changes": "the face", "about": "These values are gathered from the members' own records, and the series may have further members that aren't given here. A pair of members is compared in the methods that have both. The methods disagree on it if two put it in opposite orders, each by more than any stated margin, and it's otherwise too close to tell if one is within that margin. Signs are counted likewise. A percentage is null where the mean size is within the margin. Agreement between methods doesn't show that they're right.", "quantities": [{"quantity": "the barrier from the lowest earlier minimum on the surface to the saddle, in eV", "methods_and_checks": [{"for": ["(001)-2×1, at the two atoms of one dimer (Ge–I and Sn–H)", "(110), at two bonded surface atoms (Ge–I and Sn–H)"], "about": "Plane-wave PAW DFT on slabs in the DFT code, with no zero-point terms. A learned potential proposed the structures, r²SCAN+rVV10 converged them, and any other method is a single point on those. This sort of step missed our check against measurements. Against 6 measured barriers to the desorption of H₂ from Si, Ge and diamond, and of HCl and HBr from Ge, with zero-point terms added and the lowest of our mechanisms for each, r²SCAN+rVV10 was off by 0.33 eV on average (15% of their mean size), and too high in 4. On the same structures the error was 0.34 eV (15%) in HSE06-D3(BJ), 0.43 eV (19%) in rev-vdW-DF2, 0.49 eV (21%) in RPBE. Of 8 differences over 0.3 eV between those cases, r²SCAN+rVV10 had the right sign in 8, and was off by 0.63 eV (39%) on average. Most of the references rest on desorption peaks with an assumed prefactor, and are uncertain by about 15%. The largest misses, on diamond, are each for one mechanism. RPBE has no dispersion term, so can put a state that dispersion binds, as it does a large adsorbed molecule, far too high. The methods' agreement is therefore also counted without it. A value “on a cluster” is a hybrid's on the slab, corrected to the named method on a cluster that is cut from it, and so isn't independent of that hybrid's."}, {"for": ["(111), at two neighbouring top atoms (Ge–I and Sn–H)"], "about": "Plane-wave PAW DFT on slabs in the DFT code, with no zero-point terms. A learned potential proposed the structures, r²SCAN+rVV10 converged them, and any other method is a single point on those. This sort of step missed our check against measurements. Against 6 measured barriers to the desorption of H₂ from Si, Ge and diamond, and of HCl and HBr from Ge, with zero-point terms added and the lowest of our mechanisms for each, r²SCAN+rVV10 was off by 0.33 eV on average (15% of their mean size), and too high in 4. On the same structures the error was 0.34 eV (15%) in HSE06-D3(BJ), 0.43 eV (19%) in rev-vdW-DF2, 0.49 eV (21%) in RPBE. Of 8 differences over 0.3 eV between those cases, r²SCAN+rVV10 had the right sign in 8, and was off by 0.63 eV (39%) on average. Most of the references rest on desorption peaks with an assumed prefactor, and are uncertain by about 15%. The largest misses, on diamond, are each for one mechanism. RPBE has no dispersion term, so can put a state that dispersion binds, as it does a large adsorbed molecule, far too high. The methods' agreement is therefore also counted without it."}], "members": [{"member": "(001)-2×1, at the two atoms of one dimer (Ge–I and Sn–H)", "r²SCAN+rVV10": 1.6, "HSE06-D3(BJ)": 1.6, "rev-vdW-DF2": 1.26, "RPBE": 1.26, "ωB97M-V on a cluster": 1.69}, {"member": "(110), at two bonded surface atoms (Ge–I and Sn–H)", "r²SCAN+rVV10": 1.6, "CCSD(T) on a cluster": 1.75, "HSE06-D3(BJ)": 1.65, "rev-vdW-DF2": 1.29, "RPBE": 1.29, "ωB97M-V on a cluster": 1.85}, {"member": "(111), at two neighbouring top atoms (Ge–I and Sn–H)", "note": "The path rises with no saddle."}], "agreement": {"margin": 0.03, "all methods but RPBE and ωB97M-V on a cluster and CCSD(T) on a cluster": {"on_each_member's_sign": {"agree": 2, "disagree": 0}, "on_each_pair's_order": {"agree": 0, "disagree": 0, "too_close_to_tell": 1}}, "all methods": {"on_each_member's_sign": {"agree": 2, "disagree": 0}, "on_each_pair's_order": {"agree": 0, "disagree": 0, "too_close_to_tell": 1}}, "HSE06-D3(BJ) against r²SCAN+rVV10": {"on_each_member's_sign": {"agree": 2, "disagree": 0}, "on_each_pair's_order": {"agree": 0, "disagree": 0, "too_close_to_tell": 1}, "mean_difference": 0.025, "mean_absolute_difference_as_percent_of_the_mean_size": 1.6, "mean_absolute_difference_in_changes_between_members_as_percent_of_their_mean_size": null}, "rev-vdW-DF2 against r²SCAN+rVV10": {"on_each_member's_sign": {"agree": 2, "disagree": 0}, "on_each_pair's_order": {"agree": 0, "disagree": 0, "too_close_to_tell": 1}, "mean_difference": -0.325, "mean_absolute_difference_as_percent_of_the_mean_size": 20.3, "mean_absolute_difference_in_changes_between_members_as_percent_of_their_mean_size": null}, "RPBE against r²SCAN+rVV10": {"on_each_member's_sign": {"agree": 2, "disagree": 0}, "on_each_pair's_order": {"agree": 0, "disagree": 0, "too_close_to_tell": 1}, "mean_difference": -0.325, "mean_absolute_difference_as_percent_of_the_mean_size": 20.3, "mean_absolute_difference_in_changes_between_members_as_percent_of_their_mean_size": null}, "ωB97M-V on a cluster against r²SCAN+rVV10": {"on_each_member's_sign": {"agree": 2, "disagree": 0}, "on_each_pair's_order": {"agree": 0, "disagree": 0, "too_close_to_tell": 1}, "mean_difference": 0.17, "mean_absolute_difference_as_percent_of_the_mean_size": 10.6, "mean_absolute_difference_in_changes_between_members_as_percent_of_their_mean_size": null}}}, {"quantity": "the largest rise on the whole way from the reactants to the products, any desorption included, in eV", "methods_and_checks": [{"for": ["(001)-2×1, at the two atoms of one dimer (Ge–I and Sn–H)", "(110), at two bonded surface atoms (Ge–I and Sn–H)"], "about": "Plane-wave PAW DFT on slabs in the DFT code, with no zero-point terms. A learned potential proposed the structures, r²SCAN+rVV10 converged them, and any other method is a single point on those. This sort of step missed our check against measurements. Against 6 measured barriers to the desorption of H₂ from Si, Ge and diamond, and of HCl and HBr from Ge, with zero-point terms added and the lowest of our mechanisms for each, r²SCAN+rVV10 was off by 0.33 eV on average (15% of their mean size), and too high in 4. On the same structures the error was 0.34 eV (15%) in HSE06-D3(BJ), 0.43 eV (19%) in rev-vdW-DF2, 0.49 eV (21%) in RPBE. Of 8 differences over 0.3 eV between those cases, r²SCAN+rVV10 had the right sign in 8, and was off by 0.63 eV (39%) on average. Most of the references rest on desorption peaks with an assumed prefactor, and are uncertain by about 15%. The largest misses, on diamond, are each for one mechanism. RPBE has no dispersion term, so can put a state that dispersion binds, as it does a large adsorbed molecule, far too high. The methods' agreement is therefore also counted without it. A value “on a cluster” is a hybrid's on the slab, corrected to the named method on a cluster that is cut from it, and so isn't independent of that hybrid's."}, {"for": ["(111), at two neighbouring top atoms (Ge–I and Sn–H)"], "about": "Plane-wave PAW DFT on slabs in the DFT code, with no zero-point terms. A learned potential proposed the structures, r²SCAN+rVV10 converged them, and any other method is a single point on those. This sort of step missed our check against measurements. Against 6 measured barriers to the desorption of H₂ from Si, Ge and diamond, and of HCl and HBr from Ge, with zero-point terms added and the lowest of our mechanisms for each, r²SCAN+rVV10 was off by 0.33 eV on average (15% of their mean size), and too high in 4. On the same structures the error was 0.34 eV (15%) in HSE06-D3(BJ), 0.43 eV (19%) in rev-vdW-DF2, 0.49 eV (21%) in RPBE. Of 8 differences over 0.3 eV between those cases, r²SCAN+rVV10 had the right sign in 8, and was off by 0.63 eV (39%) on average. Most of the references rest on desorption peaks with an assumed prefactor, and are uncertain by about 15%. The largest misses, on diamond, are each for one mechanism. RPBE has no dispersion term, so can put a state that dispersion binds, as it does a large adsorbed molecule, far too high. The methods' agreement is therefore also counted without it."}], "members": [{"member": "(001)-2×1, at the two atoms of one dimer (Ge–I and Sn–H)", "r²SCAN+rVV10": 2.06, "HSE06-D3(BJ)": 2.14, "rev-vdW-DF2": 1.65, "RPBE": 1.28, "ωB97M-V on a cluster": 2.18}, {"member": "(110), at two bonded surface atoms (Ge–I and Sn–H)", "r²SCAN+rVV10": 1.93, "CCSD(T) on a cluster": 2.01, "HSE06-D3(BJ)": 2.08, "rev-vdW-DF2": 1.5, "RPBE": 1.29, "ωB97M-V on a cluster": 2.12}, {"member": "(111), at two neighbouring top atoms (Ge–I and Sn–H)", "note": "No saddle was found.", "r²SCAN+rVV10": 2.3, "HSE06-D3(BJ)": 2.45, "rev-vdW-DF2": 1.84, "RPBE": 1.43}], "agreement": {"margin": 0.03, "all methods but RPBE and ωB97M-V on a cluster and CCSD(T) on a cluster": {"on_each_member's_sign": {"agree": 3, "disagree": 0}, "on_each_pair's_order": {"agree": 3, "disagree": 0}}, "all methods": {"on_each_member's_sign": {"agree": 3, "disagree": 0}, "on_each_pair's_order": {"agree": 2, "disagree": 0, "too_close_to_tell": 1}}, "HSE06-D3(BJ) against r²SCAN+rVV10": {"on_each_member's_sign": {"agree": 3, "disagree": 0}, "on_each_pair's_order": {"agree": 3, "disagree": 0}, "mean_difference": 0.127, "mean_absolute_difference_as_percent_of_the_mean_size": 6.0, "mean_absolute_difference_in_changes_between_members_as_percent_of_their_mean_size": 18.9}, "rev-vdW-DF2 against r²SCAN+rVV10": {"on_each_member's_sign": {"agree": 3, "disagree": 0}, "on_each_pair's_order": {"agree": 3, "disagree": 0}, "mean_difference": -0.433, "mean_absolute_difference_as_percent_of_the_mean_size": 20.7, "mean_absolute_difference_in_changes_between_members_as_percent_of_their_mean_size": 13.5}, "RPBE against r²SCAN+rVV10": {"on_each_member's_sign": {"agree": 3, "disagree": 0}, "on_each_pair's_order": {"agree": 2, "disagree": 0, "too_close_to_tell": 1}, "mean_difference": -0.763, "mean_absolute_difference_as_percent_of_the_mean_size": 36.4, "mean_absolute_difference_in_changes_between_members_as_percent_of_their_mean_size": 62.2}, "ωB97M-V on a cluster against r²SCAN+rVV10": {"on_each_member's_sign": {"agree": 2, "disagree": 0}, "on_each_pair's_order": {"agree": 1, "disagree": 0}, "mean_difference": 0.155, "mean_absolute_difference_as_percent_of_the_mean_size": 7.8, "mean_absolute_difference_in_changes_between_members_as_percent_of_their_mean_size": 53.8}}}, {"quantity": "the reaction energy, in eV", "methods_and_checks": [{"for": ["(001)-2×1, at the two atoms of one dimer (Ge–I and Sn–H)", "(110), at two bonded surface atoms (Ge–I and Sn–H)"], "about": "Plane-wave PAW DFT on slabs in the DFT code, with no zero-point terms. A learned potential proposed the structures, r²SCAN+rVV10 converged them, and any other method is a single point on those. This sort of step missed our check against measurements. Against 6 measured barriers to the desorption of H₂ from Si, Ge and diamond, and of HCl and HBr from Ge, with zero-point terms added and the lowest of our mechanisms for each, r²SCAN+rVV10 was off by 0.33 eV on average (15% of their mean size), and too high in 4. On the same structures the error was 0.34 eV (15%) in HSE06-D3(BJ), 0.43 eV (19%) in rev-vdW-DF2, 0.49 eV (21%) in RPBE. Of 8 differences over 0.3 eV between those cases, r²SCAN+rVV10 had the right sign in 8, and was off by 0.63 eV (39%) on average. Most of the references rest on desorption peaks with an assumed prefactor, and are uncertain by about 15%. The largest misses, on diamond, are each for one mechanism. RPBE has no dispersion term, so can put a state that dispersion binds, as it does a large adsorbed molecule, far too high. The methods' agreement is therefore also counted without it. A value “on a cluster” is a hybrid's on the slab, corrected to the named method on a cluster that is cut from it, and so isn't independent of that hybrid's."}, {"for": ["(111), at two neighbouring top atoms (Ge–I and Sn–H)"], "about": "Plane-wave PAW DFT on slabs in the DFT code, with no zero-point terms. A learned potential proposed the structures, r²SCAN+rVV10 converged them, and any other method is a single point on those. This sort of step missed our check against measurements. Against 6 measured barriers to the desorption of H₂ from Si, Ge and diamond, and of HCl and HBr from Ge, with zero-point terms added and the lowest of our mechanisms for each, r²SCAN+rVV10 was off by 0.33 eV on average (15% of their mean size), and too high in 4. On the same structures the error was 0.34 eV (15%) in HSE06-D3(BJ), 0.43 eV (19%) in rev-vdW-DF2, 0.49 eV (21%) in RPBE. Of 8 differences over 0.3 eV between those cases, r²SCAN+rVV10 had the right sign in 8, and was off by 0.63 eV (39%) on average. Most of the references rest on desorption peaks with an assumed prefactor, and are uncertain by about 15%. The largest misses, on diamond, are each for one mechanism. RPBE has no dispersion term, so can put a state that dispersion binds, as it does a large adsorbed molecule, far too high. The methods' agreement is therefore also counted without it."}], "members": [{"member": "(001)-2×1, at the two atoms of one dimer (Ge–I and Sn–H)", "r²SCAN+rVV10": 2.06, "HSE06-D3(BJ)": 2.14, "rev-vdW-DF2": 1.65, "RPBE": 1.28, "ωB97M-V on a cluster": 2.18}, {"member": "(110), at two bonded surface atoms (Ge–I and Sn–H)", "r²SCAN+rVV10": 1.93, "CCSD(T) on a cluster": 2.01, "HSE06-D3(BJ)": 2.08, "rev-vdW-DF2": 1.5, "RPBE": 1.01, "ωB97M-V on a cluster": 2.12}, {"member": "(111), at two neighbouring top atoms (Ge–I and Sn–H)", "r²SCAN+rVV10": 2.3, "HSE06-D3(BJ)": 2.45, "rev-vdW-DF2": 1.84, "RPBE": 1.43}], "agreement": {"margin": 0.03, "all methods but RPBE and ωB97M-V on a cluster and CCSD(T) on a cluster": {"on_each_member's_sign": {"agree": 3, "disagree": 0}, "on_each_pair's_order": {"agree": 3, "disagree": 0}}, "all methods": {"on_each_member's_sign": {"agree": 3, "disagree": 0}, "on_each_pair's_order": {"agree": 3, "disagree": 0}}, "HSE06-D3(BJ) against r²SCAN+rVV10": {"on_each_member's_sign": {"agree": 3, "disagree": 0}, "on_each_pair's_order": {"agree": 3, "disagree": 0}, "mean_difference": 0.127, "mean_absolute_difference_as_percent_of_the_mean_size": 6.0, "mean_absolute_difference_in_changes_between_members_as_percent_of_their_mean_size": 18.9}, "rev-vdW-DF2 against r²SCAN+rVV10": {"on_each_member's_sign": {"agree": 3, "disagree": 0}, "on_each_pair's_order": {"agree": 3, "disagree": 0}, "mean_difference": -0.433, "mean_absolute_difference_as_percent_of_the_mean_size": 20.7, "mean_absolute_difference_in_changes_between_members_as_percent_of_their_mean_size": 13.5}, "RPBE against r²SCAN+rVV10": {"on_each_member's_sign": {"agree": 3, "disagree": 0}, "on_each_pair's_order": {"agree": 3, "disagree": 0}, "mean_difference": -0.857, "mean_absolute_difference_as_percent_of_the_mean_size": 40.9, "mean_absolute_difference_in_changes_between_members_as_percent_of_their_mean_size": 37.8}, "ωB97M-V on a cluster against r²SCAN+rVV10": {"on_each_member's_sign": {"agree": 2, "disagree": 0}, "on_each_pair's_order": {"agree": 1, "disagree": 0}, "mean_difference": 0.155, "mean_absolute_difference_as_percent_of_the_mean_size": 7.8, "mean_absolute_difference_in_changes_between_members_as_percent_of_their_mean_size": 53.8}}}]}